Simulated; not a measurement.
{"formula": "C4H8O2", "space_group": "P-1", "property": "effective masses", "method": {"name": "r²SCAN+rVV10 without spin–orbit coupling or phonons, as the bare bands' conductivity masses, averaged over each edge's carriers at 300 K", "program": "The DFT code and BoltzTraP2 26.3.1"}, "notes": ["A carrier's mass is the harmonic mean over directions.", "The distance to the next band is the least at one k-point, among the states within 0.1 eV of the edge.", "Values are capped at 50 mₑ. A heavier mass is only rough, and the interpolation's noise can make it far too light.", "Coordinates of k are in the reciprocal axes of the conventional cell.", "The remaining notes are on the crystal's structure and ground state.", "In a crystal of molecules, the gap in r²SCAN+rVV10 was typically 35 to 45% narrower than by G₀W₀ in our tests."], "caution": "The crystal's structure or ground state is in some doubt; see the notes after the results.", "values": {"electron_mass_mₑ": 8.8, "electron_masses_by_direction_mₑ": {"at 4° from the normal to the ab plane": 3.8, "at 15° from [1−10]": 19, "at 22° from [110]": 41}, "electron_density_of_states_mass_mₑ": 11, "effective_density_of_conduction_states_at_300_K_per_cm3": 9.7e+20, "conduction_bottom_at": "near k = (0.26, −0.3, 0.37)", "distance_to_the_next_conduction_band_eV": 0.0, "hole_mass_mₑ": 5.0, "hole_masses_by_direction_mₑ": {"at 2° from a": 2.1, "at 3° from c": 8.1, "normal to the ac plane": "over 50"}, "hole_density_of_states_mass_mₑ": 7.0, "effective_density_of_valence_states_at_300_K_per_cm3": 4.6e+20, "valence_top_at": "zone-boundary point k = (0, 0.5, 0)", "distance_to_the_next_valence_band_eV": 0.01}, "structure": {"cell": {"a": 5.742, "b": 6.46, "c": 12.545, "alpha": 87.92, "beta": 89.24, "gamma": 83.66}, "sites": [["C", "2i", 0.0597, 0.217, 0.2345], ["C", "2i", 0.0758, 0.27, 0.61], ["C", "2i", 0.0899, 0.2118, 0.1144], ["C", "2i", 0.1927, 0.762, 0.7311], ["C", "2i", 0.3541, 0.2491, 0.7489], ["C", "2i", 0.3849, 0.2381, 0.8675], ["C", "2i", 0.3842, 0.6925, 0.0978], ["C", "2i", 0.4537, 0.7437, 0.5843], ["H", "2i", 0.0142, 0.3578, 0.076], ["H", "2i", 0.0035, 0.0863, 0.0818], ["H", "2i", 0.1139, 0.7197, 0.3937], ["H", "2i", 0.1409, 0.4064, 0.5715], ["H", "2i", 0.142, 0.3459, 0.2668], ["H", "2i", 0.1467, 0.0751, 0.2733], ["H", "2i", 0.1548, 0.129, 0.5729], ["H", "2i", 0.2757, 0.1883, 0.094], ["H", "2i", 0.2346, 0.3286, 0.9038], ["H", "2i", 0.2365, 0.778, 0.1382], ["H", "2i", 0.363, 0.7174, 0.0118], ["H", "2i", 0.372, 0.0748, 0.8918], ["H", "2i", 0.3805, 0.5272, 0.1173], ["H", "2i", 0.4411, 0.7449, 0.498], ["H", "2i", 0.4481, 0.4, 0.3855], ["H", "2i", 0.4638, 0.1224, 0.3903], ["O", "2i", 0.1269, 0.2627, 0.7225], ["O", "2i", 0.2156, 0.7563, 0.6243], ["O", "2i", 0.3597, 0.7525, 0.7899], ["O", "2i", 0.5111, 0.2428, 0.6829]], "relaxed_in": "r²SCAN+rVV10", "starting_structure": "a measured one from the Crystallography Open Database"}, "ground_state": {"method": "r²SCAN+rVV10", "program": "dft", "energy_above_hull_meV_per_atom": 131, "magnetic_order": "none"}, "notes_on_the_results": {"notes": ["Holes, whose edge lies at the zone-boundary point k = (0, 0.5, 0): 2.10 mₑ at 2° from a, 8.07 at 3° from c and 270 normal to the ac plane, with a harmonic mean of 4.96. Their density-of-states mass, with all bands and valleys, is 6.96 mₑ. At the edge's own wavevector, the next band lies 0.06 eV lower. Among the states within 0.1 eV of the edge, that vertical distance falls to about 0.01 eV.", "The remaining notes are on the crystal's structure and ground state.", "Its volume ends 10% smaller than in the measured structure from which it began. The calculation leaves out thermal and zero-point expansion.", "Learned potentials relaxed some other structures of this formula and put them higher, and DFT didn't calculate them, so one may still be lower."], "on_the_method": {"known_error": "We have no test on crystals of molecules or on bands as narrow as its electrons' and holes', whose masses depend strongly on the functional, and whose real carriers often hop as small polarons."}}, "run_times": {"this_property": ["r²SCAN+rVV10 single point with band energies, 6 runs (56 atoms, 24 k-points): from 11 s (bands at 1 k-point) to 52 s (bands at 287 k-points) on 16 vCPUs (Intel Xeon), summing to 3.3 min.", "BoltzTraP2, band interpolation and Boltzmann transport (56 atoms, 8 bands, 464 irreducible k-points): 6 s on 4 vCPUs (Intel Xeon).", "Together these used 53 vCPU-minutes."]}}